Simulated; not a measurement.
{"series": "N adatoms on metals' fcc (100) faces", "what_changes": "the substrate's metal", "about": "These values are gathered from the members' own records, and the series may have further members that aren't given here. A pair of members is compared in the methods that have both. The methods disagree on it if two put it in opposite orders, each by more than any stated margin, and it's otherwise too close to tell if one is within that margin. Signs are counted likewise. A percentage is null where the mean size is within the margin. Agreement between methods doesn't show that they're right.", "quantities": [{"quantity": "barrier for hopping, in the easiest direction, in eV", "methods_and_checks": ["Plane-wave PAW in the DFT code. Sites and paths were searched on a learned potential that was corrected to each member's first method, and were converged in every semilocal one, while any hybrid's values are single points. A barrier for hopping is the highest saddle on the lowest route that was found from the adatom's lowest site to a copy of it, less that site's energy. On flat faces, mostly of metals, r²SCAN+rVV10's barriers have a median error of 26% against 87 measurements, which misses our mark of 20%."], "members": [{"member": "Al(100)", "r²SCAN+rVV10": 0.541, "PBEsol": 0.484, "RPBE": 0.488}, {"member": "fcc Co(100)", "RPBE": 1.241, "r²SCAN+rVV10": 1.456}, {"member": "Ni(100)", "RPBE": 1.37, "r²SCAN+rVV10": 1.63}, {"member": "Cu(100)", "r²SCAN+rVV10": 1.742}, {"member": "Rh(100)", "note": "Its own record lists a doubt.", "r²SCAN+rVV10": 0.608, "PBEsol": 0.696, "RPBE": 0.424}, {"member": "Ag(100)", "r²SCAN+rVV10": 1.045, "PBEsol": 1.099, "RPBE": 0.769}, {"member": "Ir(100)", "r²SCAN+rVV10": 0.218, "PBEsol": 0.282, "RPBE": 0.173}, {"member": "Pt(100)", "r²SCAN+rVV10": 0.325, "PBEsol": 0.308, "RPBE": 0.271}, {"member": "Au(100)", "r²SCAN+rVV10": 0.209, "PBEsol": 0.307, "RPBE": 0.272}], "agreement": {"margin": 0.02, "RPBE against r²SCAN+rVV10": {"on_each_member's_sign": {"agree": 8, "disagree": 0}, "on_each_pair's_order": {"agree": 25, "disagree": 1, "too_close_to_tell": 2}, "mean_difference": -0.128, "mean_absolute_difference_as_percent_of_the_mean_size": 19.1, "mean_absolute_difference_in_changes_between_members_as_percent_of_their_mean_size": 22.1}, "PBEsol against r²SCAN+rVV10": {"on_each_member's_sign": {"agree": 6, "disagree": 0}, "on_each_pair's_order": {"agree": 13, "disagree": 0, "too_close_to_tell": 2}, "mean_difference": 0.0383, "mean_absolute_difference_as_percent_of_the_mean_size": 12.8, "mean_absolute_difference_in_changes_between_members_as_percent_of_their_mean_size": 19.8}}}, {"quantity": "adsorption energy, in eV", "methods_and_checks": ["Plane-wave PAW in the DFT code. Sites and paths were searched on a learned potential that was corrected to each member's first method, and were converged in every semilocal one, while any hybrid's values are single points. An adsorption energy is from the clean slab and the free atom, and is negative where the atom binds. Against 26 measured adsorption energies of metal atoms, nearly all on metals, r²SCAN+rVV10's median error is 26% (0.53 eV; always guessing the measured median gives 15%), and it binds too strongly in 21. That misses our mark of 10%."], "members": [{"member": "Al(100)", "r²SCAN+rVV10": -5.989, "PBEsol": -6.657, "RPBE": -5.806}, {"member": "fcc Co(100)", "RPBE": -5.6, "r²SCAN+rVV10": -5.61}, {"member": "Ni(100)", "RPBE": -5.639, "r²SCAN+rVV10": -5.984}, {"member": "Cu(100)", "r²SCAN+rVV10": -4.619, "PBEsol": -5.257, "RPBE": -4.186}, {"member": "Rh(100)", "note": "Its own record lists a doubt.", "r²SCAN+rVV10": -5.491, "PBEsol": -6.252, "RPBE": -5.175}, {"member": "Ag(100)", "r²SCAN+rVV10": -2.531, "PBEsol": -3.242, "RPBE": -2.303}, {"member": "Ir(100)", "r²SCAN+rVV10": -5.081, "PBEsol": -5.858, "RPBE": -4.868}, {"member": "Pt(100)", "r²SCAN+rVV10": -4.528, "PBEsol": -5.266, "RPBE": -4.359}, {"member": "Au(100)", "r²SCAN+rVV10": -2.017, "PBEsol": -2.887, "RPBE": -2.031}], "agreement": {"margin": 0.02, "all methods": {"on_each_member's_sign": {"agree": 9, "disagree": 0}, "on_each_pair's_order": {"agree": 34, "disagree": 1, "too_close_to_tell": 1}}, "RPBE against r²SCAN+rVV10": {"on_each_member's_sign": {"agree": 9, "disagree": 0}, "on_each_pair's_order": {"agree": 34, "disagree": 1, "too_close_to_tell": 1}, "mean_difference": 0.209, "mean_absolute_difference_as_percent_of_the_mean_size": 4.6, "mean_absolute_difference_in_changes_between_members_as_percent_of_their_mean_size": 10.7}, "PBEsol against r²SCAN+rVV10": {"on_each_member's_sign": {"agree": 7, "disagree": 0}, "on_each_pair's_order": {"agree": 20, "disagree": 0, "too_close_to_tell": 1}, "mean_difference": -0.738, "mean_absolute_difference_as_percent_of_the_mean_size": 17.1, "mean_absolute_difference_in_changes_between_members_as_percent_of_their_mean_size": 5.2}}}]}